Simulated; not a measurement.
{"formula": "MoPdP2", "space_group": "P6_3/mmc", "property": "plasma frequency and Fermi velocity", "method": {"name": "r²SCAN", "program": "The DFT code and BoltzTraP2 26.3.1", "known_error": "In our tests on 28 metals, its plasma frequencies missed the measured ones by 13% in the median and were mostly too high, most of all in the magnets Fe and FeSn, at 1.7 and 2.6 times the measured."}, "notes": ["BoltzTraP2 interpolated the bands from 6240 irreducible k-points. The sums over the Fermi surface are at 300 K, without spin–orbit coupling. The plasma frequency is Drude's, unscreened. All electrons are taken to have one mean free path λ, which isn't calculated. Correlations that make electrons heavier are left out."], "values": {"plasma_frequency_eV": 3.19, "rms_fermi_velocity_1e5_m_per_s": 4.89, "resistivity_times_mean_free_path_1e-16_ohm_m2": 24.9, "lowest_plasma_frequency_eV": 2.99, "highest_plasma_frequency_eV": 3.56, "resistivity_times_mean_free_path_along_best_axis_1e-16_ohm_m2": 21.4, "resistivity_times_mean_free_path_along_worst_axis_1e-16_ohm_m2": 27.1}, "structure": {"cell": {"a": 3.424, "c": 11.867}, "sites": [["Mo", "2b", 0, 0, 0.25], ["Pd", "2a", 0, 0, 0], ["P", "4f", "1/3", "2/3", 0.1276]], "relaxed_in": "r²SCAN", "starting_structure": "a calculated one from the Alexandria database"}, "ground_state": {"method": "r²SCAN", "program": "dft", "energy_above_hull_meV_per_atom": 76, "magnetic_order": "none"}, "notes_on_the_results": {"notes": ["The plasma frequency is 2.99 eV in the ab plane and 3.56 along c, with a root mean square of 3.19. On their own k-mesh, these sums have 0.25 states per eV and atom at the Fermi level.", "The resistivity times λ is 27.1 × 10⁻¹⁶ Ω m² in the ab plane and 21.4 along c, with a harmonic mean of 24.9."]}, "run_times": {"this_property": ["r²SCAN single point with band energies, 2 runs (8 atoms, 576 k-points): 14 s (bands at 72 k-points) and 15 s (bands at 160 k-points) on 4 vCPUs (AMD EPYC).", "r²SCAN single point with band energies, 13 runs (8 atoms, 576 k-points): from 6 s (bands at 320 k-points) to 22 s (bands at 1,560 k-points) on 16 vCPUs (AMD EPYC), summing to 2.5 min.", "BoltzTraP2, band interpolation and Boltzmann transport, 5 runs (8 atoms, 6 bands): from 7 s (72 irreducible k-points) to 57 s (2,349 irreducible k-points) on 4 vCPUs (AMD EPYC), summing to 90 s.", "BoltzTraP2, band interpolation and Boltzmann transport (8 atoms, 6 bands, 6,240 irreducible k-points): 4.1 min on 32 vCPUs (AMD EPYC).", "Together these used 3.0 vCPU-hours."]}}